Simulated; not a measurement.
{"formula": "Ni3(BO3)2", "space_group": "Pnnm", "property": "the electronic and static permittivities, Born charges and optical vibrations at Γ", "method": {"name": "the dielectric response, starting from the crystal as relaxed in r²SCAN+D4", "program": "our DFT code", "run_in": "r²SCAN+D4, with HSE06's ε∞", "as_run": ["Our DFT code calculated the vibrations at Γ and the Born charges in r²SCAN+D4, from the forces and the Berry phases with atoms moved, for the relaxed crystal, in its magnetic order and averaged over that order's domains. Perturbation theory here doesn't take that functional with spin, so the electronic permittivity is HSE06's, on the same structure. In our tests HSE06's electronic permittivity was 5% below the measured one in MnO, and 7 to 25% below PBEsol+U's in four oxides."], "by_quantity": ["birefringence: HSE06, on the structure from r²SCAN+D4, of the electrons alone, at long wavelengths; in size", "electronic permittivity: HSE06, on the structure from r²SCAN+D4", "refractive index: HSE06, on the structure from r²SCAN+D4, of the electrons alone, at long wavelengths"], "in_general": "Perturbation theory gives the electronic permittivity and, except in most magnets, the Born charges. Where it can't take the ground state's functional, another stands in. Harmonic vibrations give the ions' part. Against measurements, r²SCAN's electronic permittivity was typically 5% off (HSE06's 2%), at worst 31% high or 66% low, and the top frequency 3%. Across 120 crystals, r²SCAN's static permittivity was typically 4% off below 20, and 21% above. Our DFT code gives the electrons' response and force constants. A repeat uses VASP. Our own scripts take slopes where runs give only forces or Berry phases, impose symmetry and sum rules, find the modes, and apply Gonze and Lee's formulas."}, "notes": ["Our DFT code calculated the vibrations at Γ and the Born charges in r²SCAN+D4, from the forces and the Berry phases with atoms moved, for the relaxed crystal, in its magnetic order and averaged over that order's domains. Perturbation theory here doesn't take that functional with spin, so the electronic permittivity is HSE06's, on the same structure. In our tests HSE06's electronic permittivity was 5% below the measured one in MnO, and 7 to 25% below PBEsol+U's in four oxides."], "structure": {"cell": {"a": 4.457, "b": 5.403, "c": 8.243}, "sites": [["Ni", "2a", 0, 0, 0], ["Ni", "4f", 0, 0.5, 0.1837], ["B", "4g", 0.4599, 0.2552, 0], ["O", "4g", 0.2443, 0.6751, 0], ["O", "8h", 0.199, 0.7034, 0.3587]], "relaxed_in": "r²SCAN+D4", "starting_structure": "a measured one from the Crystallography Open Database"}, "values": {"electronic_permittivity": "3.62 (in HSE06, on the structure from r²SCAN+D4)", "static_permittivity": 7.3, "refractive_index": "1.904 (in HSE06, on the structure from r²SCAN+D4)", "birefringence": "0.061 (in HSE06, on the structure from r²SCAN+D4)", "lowest_optical_vibration_at_Γ_in_cm⁻¹": "131 (in r²SCAN+D4)", "highest_vibration_at_Γ_without_the_longitudinal_shift_in_cm⁻¹": "1278 (in r²SCAN+D4)", "highest_vibration_at_Γ_with_the_longitudinal_shift_in_cm⁻¹": 1415}, "notes_on_the_results": {"notes": ["Electronic permittivity ε∞, with the ions held: 3.75 along a, 3.60 along b and 3.52 along c, with a mean of 3.62. Well below the gap and above the vibrations, the mean gives a refractive index of 1.904, and the birefringence is 0.061.", "Born charges in e, as means over directions: Ni1 +1.95 (principal values +1.32, +2.01 and +2.54), Ni2 +2.14 (principal values +1.95, +2.17 and +2.31), B +2.31 (principal values +1.23, +2.34 and +3.35), O1 −1.90 (principal values −2.70, −1.72 and −1.27), O2 −1.76 (principal values −2.14, −1.68 and −1.48).", "Static permittivity, with the ions free and the cell held: 7.73 along a, 7.61 along b and 6.41 along c, with a mean of 7.25. Of the 3.63 that the ions add to the mean, 0.78 comes from the vibration at 360 cm⁻¹ (kinetic energy 48% Ni and 46% O), 0.68 from that at 322 cm⁻¹ (48% O, 37% Ni and 15% B) and 0.40 from that at 347 cm⁻¹ (56% O and 37% Ni). The lowest vibration that adds 0.1 or more is at 255 cm⁻¹ (90% Ni), and adds 0.14. The polar vibrations' mean frequency, weighted by what each adds and taken over inverse squares, is 382 cm⁻¹. That leaves out those under 255 cm⁻¹, which together add only 0.09.", "Optical vibrations at Γ, without the longitudinal shift, run from 131 to 1278 cm⁻¹, and number 63. The lowest one's kinetic energy is 58% Ni and 35% O, and the highest one's 74% B and 26% O. With the field that a long polar wave brings, the highest frequency in any direction is 1415 cm⁻¹.", "For comparison, the crystal was relaxed again and calculated wholly in PBEsol, with a U of 6.2 eV on Ni, without dispersion forces. Its volume there is 0.9% larger. That gives a mean electronic permittivity of 3.99 and a static one of 7.82, with the lowest vibration at 129 cm⁻¹."]}, "run_times": {"this_calculation": ["Our DFT code, r²SCAN+D4 finite-difference Γ-point phonons with their ground state (44 atoms, 45 k-points, spin-polarised): 53 min on 16 vCPUs (AMD EPYC).", "Our DFT code, r²SCAN+D4 single point with Berry-phase polarisation, 34 runs (44 atoms, 72 k-points, spin-polarised): 4.0 to 18 min each on 16 vCPUs, summing to 4.2 h.", "Our DFT code, HSE06 single point (44 atoms, 12 k-points, spin-polarised): 23 min on 16 vCPUs (AMD EPYC).", "Our DFT code, HSE06 DFPT permittivity and Born charges with their ground state (44 atoms, 12 k-points, spin-polarised): 48 min on 32 vCPUs (Intel Xeon).", "Our DFT code, PBEsol+U single point (44 atoms, 24 k-points, spin-polarised): 76 s on 4 vCPUs (Intel Xeon).", "Our DFT code, PBEsol+U single point (44 atoms, 120 k-points, spin-polarised): 54 s on 16 vCPUs (AMD EPYC).", "Our DFT code, PBEsol+U relaxation (44 atoms, 24 k-points, spin-polarised, 7 steps): 3.0 min on 16 vCPUs (AMD EPYC).", "Our DFT code, PBEsol+U single point with band energies, 3 runs (44 atoms, 120 k-points, spin-polarised): from 52 s (bands at 15 k-points) to 2.4 min (bands at 71 k-points) on 16 vCPUs, summing to 4.2 min.", "Our DFT code, PBEsol+U DFPT Γ-point phonons, permittivity and Born charges with their ground state (44 atoms, 24 k-points, 96-point k-mesh for the field's response in a reduced basis, spin-polarised): 57 min on 16 vCPUs (AMD EPYC).", "Together these used 131 vCPU-hours."]}}